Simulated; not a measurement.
{"formula": "GaTiSbO6", "space_group": "P4_2nm", "property": "dielectric response", "method": {"name": "r²SCAN perturbation theory, at 0 K", "program": "dft", "known_error": "In our tests against measurements, in r²SCAN, electronic permittivities under 5, in transition metals' compounds, were typically 10% off (4 crystals), and static ones from 20 to 40 were 16% off (20, mostly measured at room temperature)."}, "notes": ["The indices and the reflectance, at normal incidence, hold well below the gap and above the vibrations, and the polarisability is by Clausius and Mossotti's relation. A single permittivity is a mean over directions, and the single index and the reflectance follow from the mean electronic permittivity. The principal indices are listed lowest first, and the birefringence is their spread.", "Tensors have x along a and y in the plane of a and b, and a Born tensor is that of the atom at its site's listed position, with a row for each direction of the field. An element's sites are numbered in the structure's order.", "The listed frequencies are harmonic, at Γ and transverse, with each degenerate set given once. Stability away from Γ wasn't calculated.", "The static permittivity is for a cell that keeps its shape, so it leaves out any part from a piezoelectric strain.", "The values leave out spin–orbit coupling.", "The remaining notes are on the crystal's structure and ground state.", "The gap in r²SCAN is typically 20 to 30% too narrow, by our tests."], "caution": "Some of these results are doubtful; see the notes after them.", "values": {"static_permittivity": 23.0, "electronic_permittivity": 4.92, "ionic_permittivity": 18.1, "refractive_index": 2.22, "principal_refractive_indices": [2.167, 2.167, 2.315], "birefringence": 0.148, "reflectance_below_the_gap": 0.143, "electronic_polarisability_Å3_per_formula_unit": 13.0, "static_permittivity_tensor": [[23.9, 0, 0], [0, 23.9, 0], [0, 0, 21.3]], "electronic_permittivity_tensor": [[4.7, 0, 0], [0, 4.7, 0], [0, 0, 5.36]], "born_charges_e": [{"site": "Ga", "mean": 3.63, "tensor": [[3.51, -0.46, 0], [-0.46, 3.51, 0], [0, 0, 3.86]]}, {"site": "Ti", "mean": 5.94, "tensor": [[5.59, -0.63, 0], [-0.63, 5.59, 0], [0, 0, 6.65]]}, {"site": "Sb", "mean": 5.25, "tensor": [[5.13, -0.67, 0], [-0.67, 5.13, 0], [0, 0, 5.48]]}, {"site": "O1", "mean": -2.53, "tensor": [[-2.37, -1.01, 0.53], [-1.01, -2.37, 0.53], [0.58, 0.58, -2.83]]}, {"site": "O2", "mean": -2.41, "tensor": [[-2.06, -0.72, -0.39], [-0.72, -2.06, -0.39], [-0.4, -0.4, -3.12]]}, {"site": "O3", "mean": -2.47, "tensor": [[-2.69, -1.33, -0.14], [-1.33, -2.69, -0.14], [-0.1, -0.1, -2.04]]}], "infrared_active_frequencies_cm-1": [106, 135, 222, 257, 275, 299, 302, 308, 338, 350, 389, 427, 461, 492, 548, 564, 588, 591, 605, 637, 708, 775], "permittivity_that_each_adds": [0.58, 0.02, 1.54, 5.76, 2.75, 0.46, 0.08, 0.01, 0.38, 2.31, 2.45, 0.04, 0.0, 0.65, 0.04, 0.01, 0.09, 0.03, 0.91, 0.0, 0.0, 0.01], "other_optical_frequencies_cm-1": [143, 168, 228, 258, 270, 328, 365, 388, 426, 526, 571, 655, 692, 721, 805], "highest_polar_longitudinal_frequency_cm-1": 794}, "structure": {"cell": {"a": 4.601, "c": 9.058}, "sites": [["Ga", "2a", 0, 0, 0], ["Ti", "2a", 0, 0, 0.3315], ["Sb", "2a", 0, 0, 0.6673], ["O", "4c", 0.1945, 0.1945, 0.1687], ["O", "4c", 0.1947, 0.1947, 0.4989], ["O", "4c", 0.197, 0.197, 0.8333]], "relaxed_in": "r²SCAN", "starting_structure": "a calculated one from the Alexandria database"}, "ground_state": {"method": "r²SCAN", "program": "dft", "energy_above_hull_meV_per_atom": 12, "magnetic_order": "none"}, "notes_on_the_results": {"notes": ["The k-mesh may be coarse for the vibrations. It wasn't refined further, since a small error in their forces would change the static permittivity by under 4%.", "Of the 18.1 that the ions add to the mean permittivity, 5.76 comes from the vibration at 257 cm⁻¹ (kinetic energy 80% O and 14% Sb), 2.75 from that at 275 cm⁻¹ (61% Ti and 34% O) and 2.45 from that at 389 cm⁻¹ (61% O and 33% Sb). The lowest vibration that adds 0.1 or more is at 106 cm⁻¹ (50% Sb and 39% Ti), and adds 0.58. The polar vibrations' mean frequency, weighted by what each adds and taken over inverse squares, is 265 cm⁻¹.", "The lowest optical vibration's kinetic energy is 50% Sb and 39% Ti, and the highest one's 97% O."]}, "run_times": {"this_property": ["r²SCAN DFPT Γ-point phonons, permittivity and Born charges with their ground state (18 atoms, 72 k-points, further k-points of its own for the field's response): 42 s on 16 vCPUs (AMD EPYC)."]}}